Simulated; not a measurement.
{"formula": "Ba2OBr2", "space_group": "Ibam", "property": "refractive index and optical absorption", "method": {"name": "r²SCAN+rVV10 by independent particles, moved to HSE06's gap, without excitons, local fields, phonons or spin–orbit coupling", "program": "dft", "known_error": "In our tests on 54 crystals with direct gaps over 1.2 eV, it missed the refractive index measured below the gap by 3% on average, while Abbe numbers were about a quarter too high, and absorption near the edge was often only half the measured."}, "notes": ["Coordinates of k are in the reciprocal axes of the conventional cell.", "The remaining notes are on the crystal's structure and ground state.", "The gap in r²SCAN+rVV10 is typically 20 to 30% too narrow, by our tests."], "structure": {"cell": {"a": 7.181, "b": 13.111, "c": 6.575}, "sites": [["Ba", "8j", 0.187, 0.099, 0], ["O", "4a", 0, 0, 0.25], ["Br", "8j", 0.1551, 0.3527, 0]], "relaxed_in": "r²SCAN+rVV10", "starting_structure": "a calculated one from the Materials Project"}, "values": {"refractive_index_at_long_wavelengths": 1.81, "electronic_permittivity": 3.29, "refractive_index_at_589_nm": 1.85, "refractive_index_at_589_nm_by_polarisation": {"along a": 1.83, "along b": 1.86, "along c": 1.85}, "birefringence_at_long_wavelengths": 0.02, "birefringence_at_589_nm": 0.021, "abbe_number": 37, "onset_of_direct_absorption_at_1_per_μm_eV": 5.03, "onset_above_band_gap_eV": 0.61, "onset_of_direct_absorption_at_10_per_μm_eV": 6.05, "direct_absorption_at_589_nm_per_μm": 0, "efficiency_of_an_ideal_solar_cell_0.5_μm_thick_by_direct_absorption_percent": 0.0}, "ground_state": {"method": "r²SCAN+rVV10", "program": "dft", "energy_above_hull_meV_per_atom": 0, "magnetic_order": "none"}, "notes_on_the_results": {"notes": ["Every transition is moved up by 0.99 eV, which makes the least direct gap 4.59 eV, as in HSE06. The band gap in HSE06 is 4.42 eV, and without phonons nothing is absorbed between the two.", "The transition across r²SCAN+rVV10's least direct gap, at the zone-boundary point k = (0, 1, 0), is forbidden or nearly so: its Kane energy 2|p|²/m is under 0.01 eV. The first transition at that point whose mean Kane energy is 1 eV or more lies 1.68 eV higher.", "Direct absorption that is under 1 per μm, but can still matter in a thick piece, begins at the least direct gap of 4.59 eV.", "Some polarisation reaches 1 per μm at 4.88 eV, and at 5.14 eV all of them do, a spread of 0.26 eV. By axis, it is first reached at 4.88 eV along a, 5.14 eV along b and 5.07 eV along c.", "Up to 12 eV, the mean ε₂, smoothed, has a peak of 5.8 at 8.2 eV.", "The onsets share the error of HSE06's gap. In our tests on crystals other than halides to which it gave 4 to 6 eV, HSE06 missed 14 measured band gaps by 0.4 eV on average, nearly always too narrow, and 28 edges of absorption by as much, either way."]}, "run_times": {"this_property": ["HSE06 single point with band energies (10 atoms, 16 k-points, bands at 4 k-points): 14 s on 16 vCPUs (AMD EPYC).", "r²SCAN+rVV10 single point with independent-particle optics, 2 runs (10 atoms, 72 k-points): 25 s (1 k-point for the optics, 47 empty bands) and 5.8 min (75 empty bands) on 4 vCPUs (AMD EPYC).", "Together these used 28 vCPU-minutes."]}}